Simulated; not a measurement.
{"series": "Guests put into the same voids of amorphous Ni₅₀Zr₅₀, in which only the guest changes", "guest": "Ir", "host": "amorphous Ni₅₀Zr₅₀", "what": "One extra Ir atom, put in turn into each cell's roomiest void and the roomiest that lies 4.5 Å or more from that, and the lowest way that was found out of the place in which it comes to rest. That can be the site of a host atom, which it has pushed away. These are single hops, often uphill or with neighbours moving too, and not a path across the film.", "method": "Plane-wave PAW DFT in our DFT code, in neutral cells at the host's own lattice, with a Gaussian smearing of 0.1 eV and no vibrational terms. r²SCAN relaxed the atoms to about 0.025 eV/Å, and ran climbing-image elastic bands to 0.06, at the one k-point (¼, ¼, ¼) and without the program's default test that a top has only one unstable direction. Its energies are single points with a search for lower electronic states, on a shifted 2×2×2 mesh, with a smooth cutoff centred on 570 eV, and are extrapolated to no smearing. PBEsol and RPBE have the same structures, scaled to the host's volume in that functional, with no relaxation or search of their own, so a very low barrier can come out negative. They start from r²SCAN's state, or for a foreign guest from V to Ni afresh, with a moment on it.", "search": "The learned potential PET-MAD-S 1.6 let the guest fall, up to six times, to any lower state that it found within 2 Å or behind a barrier under 0.3 eV. It then pulled it in up to 16 directions until it rested in a well 2 Å or more away, and relaxed up to six of those paths. r²SCAN ran up to four of the lowest. From r²SCAN's start, another learned potential then made bands to up to 32 points around the guest, and r²SCAN ran up to three of the lowest. Where r²SCAN met a lower start, both searches proposed again from there, for up to six rounds in all. r²SCAN's lowest band from the last start that moves the guest 1.8 Å or more is given, with any that ends in a well preferred.", "definitions": "The solution energy is the cell's with the guest, less the host's and that of an atom of the guest's element. Where the host relaxed to a lower state once the guest was taken out, that state is the reference (host_settled_by_eV). The barrier is the path's top over its start, and the top over the element is the sum of those two. Any settling of the glass along the path counts in its top and end. An element's reference is its crystal, relaxed in each functional: face-centred cubic Ir. A rate is (kT/h) exp(−barrier/kT), with that prefactor assumed, for a guest that is already at the start. It ignores the hop back, and so is no rate of diffusion. Neighbours lie within 0.45 Å of the sum of the two covalent radii. Charges and volumes are Bader's, and are null where the program warned of unstable basins at or beside the guest, and for Be, whose charges proved erratic. Moments are Hirshfeld's, and in a host that is otherwise no magnet a small one on the cell alone may be an artefact. atoms_near lists those within 3.6 Å of the guest, by their x, y and z from it in Å. band is at the one k-point, and gives each image's distance of the guest from its start in Å, and its energy in eV. Of the other bands, an unfinished one was usually stopped as too high, so its top is no saddle, and one to no well ends under 0.05 eV below its top. band's_warnings are the program's own codes. estimated_change_at_a_relaxed_volume_eV comes from the pressures and the bulk modulus, and isn't included in any value.", "lab_check": "This missed its check. In 16 scored cases in glasses of metals alone, the main method's mean barrier was on average 48% from the measured activation energy of diffusion (Hahn et al., 1987; Dörner and Mehrer, 1991; Sharma et al., 1994; Faupel et al., 2003; Rigoni et al., 2024), and too low in all, where our mark was 20%. So these single hops' barriers and rates shouldn't be taken for those of long-range diffusion. Changes between guests in one glass were off by a mean of 0.18 eV, or 65% of their measured size, and 8 of the 8 over 0.3 eV had the right sign. Ag's mean barrier in CuZr was 32% over a doubtful measurement that we had set aside beforehand. No solution energy was checked.", "known_errors": "Sites differ, so in nitrides and carbides a case's mean solution energy has a standard error of about 0.24 eV (34% of its typical size), and its mean barrier one of 0.23 eV (18%). In other hosts those are 0.16 eV (26%) and 0.18 eV (16%). A missed path leaves a barrier too high, and a missed site leaves a solution energy too high and usually its barrier too low. A settling of the glass that no run exposed counts as binding, and leaves a solution energy too low. The later rounds of the search lowered the first round's top by over 0.1 eV in 161 of 791 voids. In 5% of hops the motion across the top is chiefly the host's, so the barrier of the guest's own step may differ. In 15 cases, a search twice as hard from another seed moved 90 solution energies by a mean of 0.24 eV (31% of their mean size): 22 down and 14 up by over 0.1 eV, and at worst by 2.0. It moved 88 barriers by a mean of 0.29 eV (22% of their mean size): 22 down and 24 up by over 0.1 eV, and at worst by 2.5. It moved those 15 cases' mean barriers by a mean of 0.16 eV (12% of their mean size). Going from the one k-point to the mesh moved 1309 barriers of voids and vacancies by a mean of 0.05 eV (5% of their mean size), and a 3×3×3 mesh then moved 16 voids' barriers by a mean of 0.02 eV (1% of their mean size). VASP's r²SCAN, on the same structures, differed from 23 barriers by a mean of 0.005 eV (0.5% of their mean size). The test of a top's order left 13 voids' barriers unchanged, 12 of them in metallic glasses. Three more, in trial cells of nitrides, gave no comparison, as the repeat found a lower start. No larger cell was tried.", "the_host": {"cells": "3 periodic cells with no surface, chosen from four or five for a low energy and no strong Bragg peak, though so small a cell can be partly ordered or demixed. Learned potentials quenched them from the melt (NEP89, under 1 GPa, at about 1, 20 and 30 K/ps). The learned PET-MAD-S 1.6 annealed each briefly and kept whichever of 380 or more local disturbances, swaps of unlike atoms among them, lowered it, and r²SCAN relaxed it to about zero stress. Such a glass can still settle further, and a deposited film can be more porous, less pure or crystalline.", "atoms_in_a_cell": {"Ni": 50, "Zr": 50}, "in_r²SCAN_without_spin": {"density_g_cm3": 7.52, "one_cell's_rough_bulk_modulus_GPa": 140, "states_at_the_Fermi_level_per_eV_and_atom": 0.84, "mean_Bader_charges_e": {"Ni": -1.28, "Zr": 1.28}}}, "over_the_voids": {"solution_energy_eV": {"count": 6, "mean": {"r²SCAN": -1.26, "PBEsol": -1.04, "RPBE": -1.1}, "r²SCAN's_range": [-1.6, -0.96], "r²SCAN's_standard_error": 0.11, "methods'_agreement_beyond_0.05_eV": {"on_each_member's_sign": {"agree": 6, "disagree": 0}, "on_each_pair's_order": {"agree": 12, "disagree": 0, "too_close_to_tell": 3}}}, "barrier_eV": {"count": 6, "mean": {"r²SCAN": 0.93, "PBEsol": 0.97, "RPBE": 0.84}, "r²SCAN's_range": [0.45, 1.36], "r²SCAN's_standard_error": 0.15, "methods'_agreement_beyond_0.05_eV": {"on_each_member's_sign": {"agree": 6, "disagree": 0}, "on_each_pair's_order": {"agree": 13, "disagree": 0, "too_close_to_tell": 2}}}, "top_over_the_element_eV": {"count": 6, "mean": {"r²SCAN": -0.33, "PBEsol": -0.08, "RPBE": -0.26}, "r²SCAN's_range": [-0.59, 0.03], "r²SCAN's_standard_error": 0.09, "methods'_agreement_beyond_0.05_eV": {"on_each_member's_sign": {"agree": 3, "disagree": 0, "too_close_to_tell": 3}, "on_each_pair's_order": {"agree": 12, "disagree": 1, "too_close_to_tell": 2}}}}, "voids": [{"cell": 1, "took_the_site_of_a_host_atom": "Ni", "solution_energy_eV": {"r²SCAN": -1.6, "PBEsol": -1.45, "RPBE": -1.43}, "barrier_eV": {"r²SCAN": 1.36, "PBEsol": 1.46, "RPBE": 1.28}, "top_over_the_element_eV": {"r²SCAN": -0.24, "PBEsol": 0.01, "RPBE": -0.15}, "end_over_start_eV": {"r²SCAN": 1.1, "PBEsol": 1.15, "RPBE": 1.02}, "log10_of_the_hop's_rate_per_s": {"100 °C": {"r²SCAN": -5.4, "PBEsol": -6.8, "RPBE": -4.3, "spread": 2.5}, "400 °C": {"r²SCAN": 3.0, "PBEsol": 2.3, "RPBE": 3.6, "spread": 1.3}}, "in_r²SCAN": {"start's_distance_from_the_void_Å": 2.8, "at_the_start": {"neighbours": {"Ni": {"count": 4, "shortest_Å": 2.65, "mean_Å": 2.73}, "Zr": {"count": 8, "shortest_Å": 2.59, "mean_Å": 2.95}}, "charge_e": -1.82, "volume_Å³": 23.4, "moment_μB": 0.0, "atoms_near": "Zr 1.63 -0.33 -1.98; Ni -1.74 1.37 1.45; Ni 1.96 1.75 -0.41; Zr -0.52 -0.94 2.44; Zr 2.46 -0.54 0.98; Zr -2.54 0.58 -0.89; Ni -0.08 2.74 0.35; Ni -0.79 -1.84 -2.04; Zr 0.65 -2.86 -0.05; Zr 1.14 1.85 2.36; Ni -0.55 0.17 -3.26; Zr -0.18 2.46 -2.27; Zr -2.40 -2.44 -0.14"}, "host_atoms_displaced_over_1_Å_at_the_start": {"Ni": 2}, "rise_in_the_cell's_pressure_on_insertion_GPa": 1.1, "estimated_change_at_a_relaxed_volume_eV": {"solution_energy": -0.04, "barrier": -0.06}, "at_the_top": {"neighbours": {"Ni": {"count": 3, "shortest_Å": 2.45, "mean_Å": 2.46}, "Zr": {"count": 6, "shortest_Å": 2.62, "mean_Å": 2.78}}, "charge_e": -1.83, "volume_Å³": 23.2, "moment_μB": 0.0, "atoms_near": "Ni 0.86 1.49 1.74; Ni 0.99 0.23 -2.23; Ni 0.04 -2.10 -1.35; Zr -1.96 1.49 0.91; Zr 1.34 -1.97 1.25; Zr -1.68 -1.67 1.36; Zr -1.73 -0.34 -2.15; Zr 2.72 0.61 -0.16; Zr 0.68 2.84 -0.88"}, "moving_most_across_the_top": "Ni, 2.4 Å from the guest", "at_the_end": {"neighbours": {"Ni": {"count": 4, "shortest_Å": 2.51, "mean_Å": 2.67}, "Zr": {"count": 7, "shortest_Å": 2.62, "mean_Å": 2.88}}, "charge_e": -1.89, "volume_Å³": 23.8, "moment_μB": 0.0}, "jump_Å": 2.78, "neighbours_left_behind": 6, "other_atoms_that_moved_over_1_Å": ["Ni 2.6", "Ni 1.8", "Ni 1.2"], "band": [[0.0, 0.0], [0.2, 0.3], [0.7, 0.95], [1.1, 1.07], [1.3, 1.11], [1.5, 1.1], [1.8, 1.2], [2.1, 1.36], [2.2, 1.31], [2.6, 1.2], [2.8, 1.14]], "other_bands'_tops_eV": ["1.44", "1.56", "1.21 (to no well)", "1.59 (unfinished)", "2.25 (unfinished)"], "moved_with_spin": false, "rise_in_the_cell's_pressure_from_start_to_top_GPa": 0.62}}, {"cell": 1, "solution_energy_eV": {"r²SCAN": -0.98, "PBEsol": -0.73, "RPBE": -0.84}, "barrier_eV": {"r²SCAN": 0.45, "PBEsol": 0.41, "RPBE": 0.37}, "top_over_the_element_eV": {"r²SCAN": -0.54, "PBEsol": -0.32, "RPBE": -0.48}, "end_over_start_eV": {"r²SCAN": 0.22, "PBEsol": 0.12, "RPBE": 0.11}, "log10_of_the_hop's_rate_per_s": {"100 °C": {"r²SCAN": 6.9, "PBEsol": 7.3, "RPBE": 7.9, "spread": 1.0}, "400 °C": {"r²SCAN": 9.8, "PBEsol": 10.1, "RPBE": 10.4, "spread": 0.6}}, "in_r²SCAN": {"start's_distance_from_the_void_Å": 1.4, "at_the_start": {"neighbours": {"Ni": {"count": 5, "shortest_Å": 2.52, "mean_Å": 2.68}, "Zr": {"count": 7, "shortest_Å": 2.58, "mean_Å": 2.95}}, "charge_e": -1.58, "volume_Å³": 22.4, "moment_μB": 0.0, "atoms_near": "Ni 1.55 1.92 0.50; Zr -2.45 -0.77 0.21; Ni 0.64 0.62 2.43; Zr 2.05 -0.05 -1.61; Ni -0.29 -1.86 -1.80; Ni 1.47 -2.33 -0.19; Zr 0.15 -2.00 2.00; Zr -0.05 2.46 -1.58; Ni -2.35 1.60 -0.72; Zr -0.92 2.53 1.47; Zr -1.46 0.39 -2.88; Zr 2.99 -0.41 1.62"}, "host_atoms_displaced_over_1_Å_at_the_start": {"Zr": 1}, "rise_in_the_cell's_pressure_on_insertion_GPa": 1.58, "estimated_change_at_a_relaxed_volume_eV": {"solution_energy": -0.09, "barrier": 0.02}, "at_the_top": {"neighbours": {"Ni": {"count": 3, "shortest_Å": 2.48, "mean_Å": 2.61}, "Zr": {"count": 7, "shortest_Å": 2.55, "mean_Å": 2.88}}, "charge_e": -1.92, "volume_Å³": 24.4, "moment_μB": 0.0, "atoms_near": "Ni 0.89 2.19 -0.74; Ni 0.22 1.76 1.78; Zr -2.08 -0.84 -1.21; Zr -0.36 -2.44 0.92; Zr 2.54 -0.65 0.30; Ni 0.76 -2.29 -1.52; Zr -1.58 2.48 0.14; Zr -2.04 0.13 2.14; Zr 1.25 -0.11 -2.73; Ni 2.45 1.73 1.25; Zr 0.76 -0.39 3.35"}, "moving_most_across_the_top": "Ni, 2.5 Å from the guest", "at_the_end": {"neighbours": {"Ni": {"count": 3, "shortest_Å": 2.45, "mean_Å": 2.53}, "Zr": {"count": 6, "shortest_Å": 2.57, "mean_Å": 2.76}}, "charge_e": -1.9, "volume_Å³": 23.4, "moment_μB": 0.0}, "jump_Å": 2.15, "neighbours_left_behind": 6, "other_atoms_that_moved_over_1_Å": ["Ni 2.0", "Zr 1.2", "Zr 1.2"], "band": [[0.0, 0.0], [0.4, 0.2], [0.6, 0.28], [0.8, 0.28], [0.9, 0.26], [1.1, 0.11], [1.3, 0.03], [1.5, 0.15], [1.6, 0.3], [1.9, 0.15], [2.1, 0.07]], "other_bands'_tops_eV": ["1.06 (unfinished)", "1.10 (unfinished)", "1.35 (unfinished)", "1.58 (unfinished)"], "moved_with_spin": false, "rise_in_the_cell's_pressure_from_start_to_top_GPa": -0.21}}, {"cell": 2, "took_the_site_of_a_host_atom": "Ni", "solution_energy_eV": {"r²SCAN": -1.56, "PBEsol": -1.37, "RPBE": -1.36}, "barrier_eV": {"r²SCAN": 1.31, "PBEsol": 1.29, "RPBE": 1.04}, "top_over_the_element_eV": {"r²SCAN": -0.25, "PBEsol": -0.08, "RPBE": -0.32}, "end_over_start_eV": {"r²SCAN": 1.24, "PBEsol": 1.23, "RPBE": 0.97}, "log10_of_the_hop's_rate_per_s": {"100 °C": {"r²SCAN": -4.9, "PBEsol": -4.5, "RPBE": -1.1, "spread": 3.8}, "400 °C": {"r²SCAN": 3.3, "PBEsol": 3.5, "RPBE": 5.4, "spread": 2.1}}, "in_r²SCAN": {"start's_distance_from_the_void_Å": 1.4, "at_the_start": {"neighbours": {"Ni": {"count": 3, "shortest_Å": 2.6, "mean_Å": 2.7}, "Zr": {"count": 8, "shortest_Å": 2.62, "mean_Å": 2.96}}, "charge_e": -1.85, "volume_Å³": 24.3, "moment_μB": 0.0, "atoms_near": "Ni 2.09 -0.87 1.30; Zr -1.27 2.05 -1.02; Zr 2.34 -0.59 -1.16; Zr -2.17 -0.13 1.60; Ni 1.41 1.80 -1.45; Ni 0.36 2.58 0.97; Zr 0.24 -2.75 0.51; Zr -2.40 -1.10 -1.37; Zr -0.01 -0.06 -3.08; Ni -0.13 -2.50 -2.09; Zr 0.24 1.14 3.10; Ni 0.43 -1.56 2.93; Zr 2.90 1.72 0.97"}, "host_atoms_displaced_over_1_Å_at_the_start": {"Ni": 1}, "rise_in_the_cell's_pressure_on_insertion_GPa": 0.98, "estimated_change_at_a_relaxed_volume_eV": {"solution_energy": -0.03, "barrier": -0.04}, "at_the_top": {"neighbours": {"Ni": {"count": 3, "shortest_Å": 2.48, "mean_Å": 2.64}, "Zr": {"count": 6, "shortest_Å": 2.57, "mean_Å": 2.71}}, "charge_e": -1.76, "volume_Å³": 22.9, "moment_μB": 0.0, "atoms_near": "Ni 0.03 -0.08 2.48; Zr 2.41 -0.53 0.71; Zr -0.18 -2.05 -1.58; Zr -0.69 1.79 -1.77; Zr -2.40 0.16 1.05; Ni 1.67 0.01 -2.08; Zr 0.09 2.29 1.42; Ni -2.23 -0.39 -1.60; Zr -0.36 -2.80 1.39; Ni -2.36 -2.38 -0.12"}, "moving_most_across_the_top": "the guest", "at_the_end": {"neighbours": {"Ni": {"count": 4, "shortest_Å": 2.51, "mean_Å": 2.78}, "Zr": {"count": 6, "shortest_Å": 2.55, "mean_Å": 2.68}}, "charge_e": -1.83, "volume_Å³": 23.0, "moment_μB": 0.0}, "jump_Å": 3.59, "neighbours_left_behind": 8, "other_atoms_that_moved_over_1_Å": ["Ni 1.5"], "band": [[0.0, 0.0], [0.3, 0.33], [0.7, 0.53], [0.9, 0.46], [1.0, 0.44], [1.0, 0.26], [1.2, 0.36], [1.9, 0.84], [2.8, 1.2], [3.2, 1.22], [3.6, 1.17]], "other_bands'_tops_eV": ["1.18 (to no well)", "1.49 (unfinished)", "1.92 (unfinished)", "1.98 (unfinished)"], "moved_with_spin": false, "rise_in_the_cell's_pressure_from_start_to_top_GPa": 0.43}}, {"cell": 2, "solution_energy_eV": {"r²SCAN": -1.24, "PBEsol": -0.97, "RPBE": -1.09}, "barrier_eV": {"r²SCAN": 0.65, "PBEsol": 0.57, "RPBE": 0.55}, "top_over_the_element_eV": {"r²SCAN": -0.59, "PBEsol": -0.4, "RPBE": -0.54}, "end_over_start_eV": {"r²SCAN": 0.55, "PBEsol": 0.47, "RPBE": 0.46}, "log10_of_the_hop's_rate_per_s": {"100 °C": {"r²SCAN": 4.1, "PBEsol": 5.2, "RPBE": 5.5, "spread": 1.4}, "400 °C": {"r²SCAN": 8.3, "PBEsol": 8.9, "RPBE": 9.0, "spread": 0.7}}, "in_r²SCAN": {"start's_distance_from_the_void_Å": 0.5, "at_the_start": {"neighbours": {"Ni": {"count": 4, "shortest_Å": 2.51, "mean_Å": 2.66}, "Zr": {"count": 7, "shortest_Å": 2.52, "mean_Å": 2.84}}, "charge_e": -1.86, "volume_Å³": 23.3, "moment_μB": 0.0, "atoms_near": "Ni -2.47 -0.43 -0.08; Zr -0.57 2.32 -0.82; Zr 2.40 -0.85 0.42; Ni 0.80 -0.14 2.54; Zr -0.70 -2.06 1.59; Ni 2.05 1.65 -0.64; Zr -0.39 -1.98 -1.85; Ni -1.61 0.21 -2.23; Zr -1.78 0.90 2.05; Zr 1.40 0.49 -2.83; Zr 1.38 2.43 1.73"}, "host_atoms_displaced_over_1_Å_at_the_start": {}, "rise_in_the_cell's_pressure_on_insertion_GPa": 1.36, "estimated_change_at_a_relaxed_volume_eV": {"solution_energy": -0.07, "barrier": 0.01}, "at_the_top": {"neighbours": {"Ni": {"count": 2, "shortest_Å": 2.46, "mean_Å": 2.52}, "Zr": {"count": 6, "shortest_Å": 2.53, "mean_Å": 2.79}}, "charge_e": -1.83, "volume_Å³": 24.6, "moment_μB": 0.0, "atoms_near": "Ni -1.49 1.93 -0.30; Zr 0.96 -1.57 1.73; Ni -0.20 0.83 -2.44; Zr -0.24 1.57 2.14; Zr 1.36 -1.21 -1.97; Zr -1.85 -1.86 -0.68; Zr 1.08 2.43 -0.86; Ni -1.66 -0.85 2.54; Ni -2.60 0.42 -2.00; Ni 2.31 0.62 2.33; Zr -3.19 0.57 0.94"}, "moving_most_across_the_top": "the guest", "at_the_end": {"neighbours": {"Ni": {"count": 4, "shortest_Å": 2.45, "mean_Å": 2.71}, "Zr": {"count": 6, "shortest_Å": 2.6, "mean_Å": 2.77}}, "charge_e": -1.81, "volume_Å³": 24.0, "moment_μB": 0.0}, "jump_Å": 2.16, "neighbours_left_behind": 5, "other_atoms_that_moved_over_1_Å": ["Ni 1.9"], "band": [[0.0, 0.0], [0.1, 0.07], [0.2, 0.11], [0.4, 0.04], [0.7, 0.11], [1.0, 0.23], [1.3, 0.45], [1.8, 0.7], [2.2, 0.61]], "other_bands'_tops_eV": ["0.70", "0.70", "0.72 (to no well)", "0.84 (unfinished)", "0.84 (unfinished)"], "moved_with_spin": false, "rise_in_the_cell's_pressure_from_start_to_top_GPa": -0.1}}, {"cell": 3, "took_the_site_of_a_host_atom": "Ni", "solution_energy_eV": {"r²SCAN": -0.96, "PBEsol": -0.75, "RPBE": -0.75}, "barrier_eV": {"r²SCAN": 0.99, "PBEsol": 1.11, "RPBE": 1.0}, "top_over_the_element_eV": {"r²SCAN": 0.03, "PBEsol": 0.36, "RPBE": 0.25}, "end_over_start_eV": {"r²SCAN": 0.65, "PBEsol": 0.65, "RPBE": 0.54}, "log10_of_the_hop's_rate_per_s": {"100 °C": {"r²SCAN": -0.5, "PBEsol": -2.1, "RPBE": -0.6, "spread": 1.6}, "400 °C": {"r²SCAN": 5.7, "PBEsol": 4.8, "RPBE": 5.7, "spread": 0.9}}, "in_r²SCAN": {"start's_distance_from_the_void_Å": 2.0, "at_the_start": {"neighbours": {"Ni": {"count": 4, "shortest_Å": 2.7, "mean_Å": 2.74}, "Zr": {"count": 7, "shortest_Å": 2.73, "mean_Å": 2.86}}, "charge_e": -1.98, "volume_Å³": 25.3, "moment_μB": 0.0, "atoms_near": "Ni -1.19 1.87 1.55; Ni 2.32 0.89 -1.09; Ni -0.53 -2.49 -0.99; Zr 1.08 -2.28 1.04; Zr -0.82 2.52 -0.85; Zr -2.26 -1.48 0.72; Ni -2.64 0.89 -0.41; Zr 1.55 1.99 1.28; Zr -1.57 -0.47 -2.36; Zr 1.67 -1.39 -1.99; Zr -0.34 -0.01 3.04"}, "host_atoms_displaced_over_1_Å_at_the_start": {"Ni": 3, "Zr": 1}, "rise_in_the_cell's_pressure_on_insertion_GPa": 1.32, "estimated_change_at_a_relaxed_volume_eV": {"solution_energy": -0.06, "barrier": -0.05}, "at_the_top": {"neighbours": {"Ni": {"count": 2, "shortest_Å": 2.67, "mean_Å": 2.88}, "Zr": {"count": 7, "shortest_Å": 2.54, "mean_Å": 2.8}}, "charge_e": null, "moment_μB": 0.0, "atoms_near": "Zr -0.32 -2.34 0.94; Ni 0.92 1.40 -2.08; Zr -1.64 1.83 -1.07; Zr 0.32 2.43 1.17; Zr 0.26 -1.30 -2.48; Zr 1.74 -0.10 2.25; Zr 2.76 0.12 -0.86; Ni -1.84 -2.13 -1.28; Zr -1.73 0.37 2.54; Ni 2.51 -2.25 0.07"}, "moving_most_across_the_top": "the guest", "at_the_end": {"neighbours": {"Ni": {"count": 3, "shortest_Å": 2.53, "mean_Å": 2.75}, "Zr": {"count": 6, "shortest_Å": 2.58, "mean_Å": 2.7}}, "charge_e": -1.97, "volume_Å³": 24.1, "moment_μB": 0.0}, "jump_Å": 2.26, "neighbours_left_behind": 6, "other_atoms_that_moved_over_1_Å": ["Zr 1.9", "Ni 1.2", "Zr 1.1", "Ni 1.1", "Zr 1.1"], "band": [[0.0, 0.0], [0.2, 0.29], [0.4, 0.49], [0.6, 0.23], [0.6, 0.11], [0.9, 0.67], [1.5, 0.91], [1.9, 0.84], [2.2, 0.72], [2.3, 0.63]], "other_bands'_tops_eV": ["0.98", "0.98", "1.47 (unfinished)"], "moved_with_spin": false, "rise_in_the_cell's_pressure_from_start_to_top_GPa": 0.43}}, {"cell": 3, "solution_energy_eV": {"r²SCAN": -1.23, "PBEsol": -1.0, "RPBE": -1.11}, "barrier_eV": {"r²SCAN": 0.82, "PBEsol": 0.98, "RPBE": 0.81}, "top_over_the_element_eV": {"r²SCAN": -0.42, "PBEsol": -0.02, "RPBE": -0.3}, "end_over_start_eV": {"r²SCAN": 0.22, "PBEsol": 0.18, "RPBE": 0.23}, "log10_of_the_hop's_rate_per_s": {"100 °C": {"r²SCAN": 1.9, "PBEsol": -0.3, "RPBE": 2.0, "spread": 2.3}, "400 °C": {"r²SCAN": 7.0, "PBEsol": 5.8, "RPBE": 7.1, "spread": 1.3}}, "host_settled_by_eV": {"r²SCAN": 0.12}, "in_r²SCAN": {"start's_distance_from_the_void_Å": 1.1, "at_the_start": {"neighbours": {"Ni": {"count": 5, "shortest_Å": 2.49, "mean_Å": 2.78}, "Zr": {"count": 7, "shortest_Å": 2.6, "mean_Å": 2.88}}, "charge_e": -1.72, "volume_Å³": 22.8, "moment_μB": 0.0, "atoms_near": "Ni 1.60 1.31 1.39; Ni -0.02 2.54 -0.10; Zr 0.07 -1.37 -2.21; Zr -2.39 1.23 0.12; Zr 0.85 -1.15 2.36; Ni -1.87 -0.41 2.09; Zr 2.77 -0.70 -0.21; Zr -1.51 -2.44 0.39; Ni -2.33 -0.64 -1.69; Zr -0.45 1.55 -2.57; Ni 1.17 -2.85 0.32; Zr -0.61 1.97 2.64"}, "host_atoms_displaced_over_1_Å_at_the_start": {"Ni": 1, "Zr": 1}, "rise_in_the_cell's_pressure_on_insertion_GPa": 1.41, "estimated_change_at_a_relaxed_volume_eV": {"solution_energy": -0.08, "barrier": -0.04}, "at_the_top": {"neighbours": {"Ni": {"count": 3, "shortest_Å": 2.34, "mean_Å": 2.55}, "Zr": {"count": 6, "shortest_Å": 2.5, "mean_Å": 2.74}}, "charge_e": -1.87, "volume_Å³": 22.8, "moment_μB": 0.0, "atoms_near": "Ni -1.50 1.15 1.38; Zr 2.24 1.11 0.11; Zr -1.16 -2.33 0.27; Ni -0.02 -0.52 2.57; Zr -1.87 -0.09 -1.84; Zr 1.19 -1.22 -2.05; Ni 0.64 1.41 -2.19; Zr 1.94 -1.95 1.01; Zr -0.67 2.97 -0.64; Ni 2.18 0.75 2.73"}, "moving_most_across_the_top": "Ni, 3.9 Å from the guest", "at_the_end": {"neighbours": {"Ni": {"count": 4, "shortest_Å": 2.4, "mean_Å": 2.64}, "Zr": {"count": 7, "shortest_Å": 2.55, "mean_Å": 2.84}}, "charge_e": null, "moment_μB": 0.0}, "jump_Å": 2.47, "neighbours_left_behind": 7, "other_atoms_that_moved_over_1_Å": ["Zr 1.6", "Zr 1.4", "Ni 1.4"], "band": [[0.0, 0.0], [0.2, -0.01], [0.6, 0.09], [0.7, 0.22], [1.2, 0.36], [1.2, 0.52], [1.4, 0.5], [2.2, 0.73], [2.2, 0.88], [2.4, 0.49], [2.5, 0.22]], "band's_warnings": ["neb_end_point"], "other_bands'_tops_eV": ["1.14", "1.39", "1.64 (unfinished)", "1.65 (unfinished)", "1.71 (unfinished)"], "moved_with_spin": false, "rise_in_the_cell's_pressure_from_start_to_top_GPa": 0.31}}], "run_times": ["a search for paths on the learned potential PET-MAD-S 1.6 (101 atoms): 2,305 s on 16 vCPUs (AMD EPYC).", "r²SCAN relaxations and elastic bands in our DFT code, for a guest in a void, 6 runs (101 atoms): 1,565 to 3,164 s each on 16 vCPUs (AMD EPYC, Intel Xeon).", "searches for saddles and their ends with a learned potential, and not DFT, 6 runs (101 atoms): 84 to 139 s each on one shared H100.", "r²SCAN relaxations and elastic bands in our DFT code, for a guest in a void, 6 runs (101 atoms): 69 to 145 s each on one H200.", "searches for lower electronic states, and single points in r²SCAN, PBEsol and RPBE, in our DFT code, 7 runs (100 to 101 atoms): 41 to 139 s each on one H200.", "r²SCAN relaxation of an element's crystal in our DFT code (1 atoms): 9 s on 8 vCPUs (AMD EPYC).", "PBEsol relaxation of an element's crystal in our DFT code (1 atoms): 7 s on 8 vCPUs (AMD EPYC).", "RPBE relaxation of an element's crystal in our DFT code (1 atoms): 7 s on 8 vCPUs (AMD EPYC).", "searches for lower electronic states, and single points in r²SCAN, PBEsol and RPBE, in our DFT code, 3 runs (100 atoms): 1,440 to 2,419 s each on 16 vCPUs (Intel Xeon)."]}